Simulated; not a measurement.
{"formula": "CsBi3Se5", "space_group": "Pnma", "property": "relaxed structure and ground state", "method": {"name": "HSE06", "program": "VASP 6.6.1", "in_general": "The crystal is relaxed with density functional theory in VASP, a plane-wave PAW code, using HSE06, a hybrid functional with a quarter of exact exchange at short range, with spin. DFT starts from a learned potential's guess (PET-MAD or PET-OMat) where that lies near the starting structure, and from the starting structure too where the guess goes far. A few collinear magnetic orders are tried wherever a moment survives, and the relaxation keeps the starting symmetry unless such an order lowers it. All this is at 0 K, for perfectly ordered crystals, without zero-point energy, spin–orbit coupling, a Hubbard U or long-range dispersion forces. VASP gives the energies, forces and stresses, and our own optimiser moves the atoms and the cell, with the stress corrected for the finite cutoff."}, "structure": {"cell": {"a": 23.117, "b": 4.176, "c": 12.449}, "sites": [["Cs", "4c", 0.2131, 0.25, 0.0088], ["Bi", "4c", 0.023, 0.25, 0.1359], ["Bi", "4c", 0.1206, 0.25, 0.6939], ["Bi", "4c", 0.4274, 0.25, 0.9062], ["Se", "4c", 0.0617, 0.25, 0.9159], ["Se", "4c", 0.1514, 0.25, 0.4731], ["Se", "4c", 0.3056, 0.25, 0.2478], ["Se", "4c", 0.3921, 0.25, 0.6942], ["Se", "4c", 0.4814, 0.25, 0.1393]], "relaxed_in": "HSE06", "starting_structure": "a measured one from the Crystallography Open Database", "before_relaxation": {"space_group": "Pnma", "cell": {"a": 22.74, "b": 4.171, "c": 12.472}, "sites": [["Cs", "4c", 0.212, 0.25, 0.0115], ["Bi", "4c", 0.0238, 0.25, 0.1366], ["Bi", "4c", 0.1237, 0.25, 0.6937], ["Bi", "4c", 0.4255, 0.25, 0.9062], ["Se", "4c", 0.0633, 0.25, 0.9154], ["Se", "4c", 0.1561, 0.25, 0.4714], ["Se", "4c", 0.3011, 0.25, 0.2526], ["Se", "4c", 0.388, 0.25, 0.6942], ["Se", "4c", 0.4808, 0.25, 0.139]]}}, "values": {"volume_Å3_per_atom": 33.38, "density_g_per_cm3": 6.38, "formation_energy_eV_per_atom": -0.621, "magnetic_order": "none"}, "measured": ["Measured at an unlisted temperature: a = 22.740 Å, b = 4.171 Å and c = 12.472 Å (Kim et al., Chemical Communications, 2006; COD 7100873). The relaxed volume is 1.6% larger. In the measured cell, the relaxed fractional coordinates put every atom within 0.12 Å of its measured place."], "notes_on_the_results": {"notes": ["Relaxed CsBi₃Se₅: space group Pnma, 36 atoms in the primitive cell, 33.38 Å³ per atom, 6.38 g/cm³", "Neighbours: Cs has 8 Se at 3.67 to 3.95 Å. Bi1 and Bi3 have 6 Se at 2.76 to 3.16 Å [BiSe₆ octahedron, uneven bonds, angles 84 to 95°]. Bi2 has 6 Se at 2.78 to 3.22 Å [BiSe₆ octahedron, uneven bonds, angles 81 to 97°]. Se1 has 4 Bi (1 at 2.88, 2 at 2.93 and 1 at 3.08 Å) and 1 Cs at 3.69 Å. Se2 and Se4 have 3 Bi at 2.76 to 2.96 Å and 2 Cs at 3.79 to 3.95 Å. Se3 has 2 Bi at 2.78 Å (97° apart) and 3 Cs (1 at 3.67 and 2 at 3.89 Å). Se5 has 6 Bi at 2.96 to 3.22 Å.", "Formation energy: −0.621 eV per atom, from bcc Cs (space group Im-3m), rhombohedral Bi (space group R-3m) and trigonal Se (space group P3_121).", "Magnetism: no moments.", "r²SCAN had relaxed the crystal to 33.35 Å³ per atom.", "Band gap (HSE06): no result, since the search for the band edges couldn't be completed."]}, "run_times": {"this_calculation": ["The learned potential PET-MAD, first guess at the structure, which DFT may not use (36 atoms): 13 s on 4 vCPUs (AMD EPYC).", "The learned potential PET-OMat, finite-difference Hessian to precondition DFT's relaxation, 2 runs (36 atoms): 13 to 14 s each on 4 vCPUs (AMD EPYC).", "Our DFT code, r²SCAN relaxation (36 atoms, 32 k-points, 6 steps): 84 s on 16 vCPUs (Intel Xeon).", "Our DFT code, r²SCAN relaxation (36 atoms, 3 k-points, 7 steps): 52 s on 4 vCPUs (Intel Xeon)."]}}